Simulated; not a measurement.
{"formula": "Ti2FeCo", "space_group": "P4/mmm", "property": "magnetic ground state among collinear orders", "method": {"name": "r²SCAN", "program": "dft", "known_error": "On metals of V to Ni other than oxides and halides in our tests, it told rightly whether a magnet has a net moment or is an antiferromagnet in 82 of 96, made strong magnets' net moments 14% too large on average, and gave moments to 13 of 22 that have no magnetic order. Its competing phases and elements may have used any of our builds. Put on one zero, their energies agreed within 0.13 meV per atom in nine of ten, but about one magnetic run in fifty ended in another state."}, "notes": ["The moments are spins alone, and a site's is that within a sphere whose radius is about 0.4 of its atom's shortest bond.", "The polarisation is averaged over about 0.1 eV.", "Moments that are too large can reverse the polarisation's sign, as they do in iron.", "r²SCAN puts the magnetic metals Cr, Fe and Co too low in energy beside many of their compounds, so one that has been made can seem unstable, most of all where that element is among its competing phases.", "In our tests r²SCAN made most magnetic metals' net moments too large, a few by over half. A weak moment can be several times too large, and even a large one may not be real."], "caution": "Some of these results are doubtful; see the notes after them.", "values": {"magnetic_order": "ferrimagnetic", "kind_of_order_is_decided_in_this_method": true, "net_moment_μB_per_formula_unit": 0.97, "magnetisation_T": 0.21, "site_moments_μB": {"Ti": -0.56, "Fe": 1.47, "Co": 1.33}, "spin_polarisation_at_fermi_level_percent": 53, "list_of_orders": [{"order": "the ground state's order (spins opposed in all of the Fe–Ti pairs at 2.57 Å, all of the Co–Ti pairs at 2.59 Å, none of the Fe–Fe pairs at 2.98 Å and none of the Co–Co pairs at 2.98 Å)", "energy_meV_per_magnetic_atom": 0}, {"order": "Co opposed to Fe (spins opposed in all of the Fe–Ti pairs at 2.57 Å, none of the Co–Ti pairs at 2.59 Å, none of the Fe–Fe pairs at 2.98 Å and none of the Co–Co pairs at 2.98 Å) (0.2 μB on Ti)", "energy_meV_per_magnetic_atom": 54}, {"order": "spins opposed in half of the Fe–Fe pairs at 2.98 Å and half of the Co–Co pairs at 2.98 Å (no moment on Ti and 1.0 μB on Fe)", "energy_meV_per_magnetic_atom": 59}]}, "structure": {"cell": {"a": 2.981, "c": 5.969}, "sites": [["Ti", "2g", 0, 0, 0.2464], ["Fe", "1c", 0.5, 0.5, 0], ["Co", "1d", 0.5, 0.5, 0.5]], "relaxed_in": "r²SCAN", "starting_structure": "a calculated one from the Alexandria database"}, "ground_state": {"method": "r²SCAN", "program": "dft", "energy_above_hull_meV_per_atom": 1}, "notes_on_the_results": {"notes": ["By their coarse meshes of k-points, the list's energies can be several meV off.", "This is the lowest state found from 23 collinear starts. The list's distances and energies, per Fe or Co atom, are from rougher runs with fewer k-points, on the structure relaxed from parallel spins. Some spins of a parallel start turned over by themselves, so there is no relaxed parallel state to compare with. The list leaves out further states, from +90 up."]}}